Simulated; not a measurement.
{"formula": "C2H5NS", "space_group": "P2_1/c", "property": "orbital make-up of the electronic states", "method": {"name": "r²SCAN+rVV10, with Löwdin's projections of the states", "program": "our DFT code", "known_error": "In our tests on 61 crystals, our DFT code and VASP agreed within 0.05 eV on a centre and 1 point on a share nine times in ten, but another choice of orbitals often changes a share by 10 to 60% of itself, and typically moves a centre by 0.1 eV, or by 0.3 for an early metal's d and 0.7 for a metal's p."}, "notes": ["Our DFT code projects the states on free atoms' orbitals, made orthogonal by Löwdin's method, and our own script averages over energy, so counts and shares are approximate.", "A shell's centre is the mean energy of the middle 80% of its filled states, over all its element's atoms, and its marks are the means around their 10% and 90% points. Its count includes its share of the bonds, so a formally empty shell has one too.", "What a shell has below the lowest energy that is counted, as in the 2s bands of N, O and F, is left out, so its count can be short.", "Energies are from the valence-band top, and states are counted down to −12 eV. A shell may have gaps between its marks, so its centre is a mean and needn't be a level. Weight in a distant band can pull a mark far out, and the centre too.", "The shares of the highest filled and the lowest empty state are means over any states that are degenerate with them. Those within 0.3 eV can differ, since a flatter band nearby can outweigh that state.", "The rest of the states lies in shells that aren't named, such as most elements' outer s, or in no orbital, as between the atoms.", "The remaining notes are on the crystal's structure and ground state.", "In a crystal of molecules, the gap in r²SCAN+rVV10 was typically 35 to 45% narrower than by G₀W₀ in our tests."], "values": {"filled_shells": {"C 2p": {"electrons_per_atom": 2.7, "centre_eV": -5.16, "lower_mark_eV": -7.6, "upper_mark_eV": -3.3}, "H 1s": {"electrons_per_atom": 0.6, "centre_eV": -6.03, "lower_mark_eV": -9.4, "upper_mark_eV": -3.5}, "N 2p": {"electrons_per_atom": 3.9, "centre_eV": -6.25, "lower_mark_eV": -9.8, "upper_mark_eV": -1.4}, "S 3p": {"electrons_per_atom": 4.4, "centre_eV": -1.27, "lower_mark_eV": -4.9, "upper_mark_eV": -0.1}}, "shares_within_0.3_eV_of_the_valence_band_top_percent": {"S 3p": 86, "N 2p": 7, "C 2p": 3, "H 1s": 2, "the rest": 2}, "shares_within_0.3_eV_of_the_conduction_band_bottom_percent": {"C 2p": 47, "N 2p": 21, "S 3p": 13, "H 1s": 11, "the rest": 9}, "shares_of_the_highest_filled_state_percent": {"S 3p": 84, "N 2p": 11, "C 2p": 3, "H 1s": 1, "the rest": 1}, "shares_of_the_lowest_empty_state_percent": {"C 2p": 48, "N 2p": 21, "H 1s": 11, "S 3p": 10, "the rest": 9}}, "structure": {"cell": {"a": 6.863, "b": 9.775, "c": 10.964, "beta": 100.31}, "sites": [["C", "4e", 0.1648, 0.076, 0.1842], ["C", "4e", 0.2286, 0.0597, 0.0618], ["C", "4e", 0.2703, 0.5909, 0.0101], ["C", "4e", 0.2839, 0.5622, 0.1454], ["H", "4e", 0.0221, 0.128, 0.1735], ["H", "4e", 0.1547, 0.5229, 0.7289], ["H", "4e", 0.1455, 0.6599, 0.9799], ["H", "4e", 0.2495, 0.0025, 0.4548], ["H", "4e", 0.2382, 0.1411, 0.6105], ["H", "4e", 0.274, 0.1394, 0.2438], ["H", "4e", 0.2643, 0.0932, 0.7674], ["H", "4e", 0.3093, 0.6373, 0.6036], ["H", "4e", 0.342, 0.5811, 0.4563], ["H", "4e", 0.404, 0.6437, 0.9943], ["N", "4e", 0.2599, 0.0659, 0.6768], ["N", "4e", 0.3015, 0.5602, 0.5395], ["S", "4e", 0.2096, 0.19, 0.9591], ["S", "4e", 0.3268, 0.6896, 0.2503]], "relaxed_in": "r²SCAN+rVV10", "starting_structure": "a measured one from the Crystallography Open Database"}, "ground_state": {"method": "r²SCAN+rVV10", "program": "our DFT code", "energy_above_hull_meV_per_atom": 86, "magnetic_order": "none"}, "run_times": {"this_property": ["Our DFT code, r²SCAN+rVV10 single point with density of states (72 atoms, 36 k-points, 288-point k-mesh for the density of states): 1.8 min on 16 vCPUs (AMD EPYC)."]}}